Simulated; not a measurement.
{"guest": "B", "face": "W(100)", "about": "B on the face and between the atoms under it. That bears on whether it gathers at the face of a growing film of W, or is buried in it.", "coverage": "1 B atom in the cell, or 1.2 on each nm²", "method": "Plane-wave PAW DFT in VASP 6.6.1, with its usual datasets at 450 eV. rev-vdW-DF2 made the structures, from the proposals of the learned potential PET-MAD. RPBE, BEEF-vdW and r²SCAN+rVV10 are single points on those, with all lengths scaled to each one's own lattice. The face is an ideal one, in a small cell with no other defect, and energies are electronic unless they say otherwise. The slab is W56, 9.4 Å thick with its lowest 16 atoms held, in a cell of 0.81 nm² by 23 Å. Its k-mesh is 3×3 for structures and 4×4 shifted for energies, which are extrapolated from a Gaussian smearing of 0.2 eV, and have a dipole correction. The slab's runs have no spin, and each state was tested for a magnet from one start in rev-vdW-DF2. Against rev-vdW-DF2's, lengths are +0.8% in RPBE, +0.5% in BEEF-vdW, -0.1% in r²SCAN+rVV10. A depth is measured from the surface that a ball of radius 4 Å traces as it rolls over the film's nuclei. An atom is on the face where that is negative, shallow down to 2.15 Å, and deep from there to 4.3 Å.", "search": "PET-MAD relaxed 118 starts of the atom, on the face and under it, and found 11 minima that leave the other atoms on their sites. DFT relaxed the lowest few of each zone, and also started in up to three shallow holes where PET-MAD has no minimum. A zone's state is the lowest that ended there. Any structure in which whole planes of the film had slid was set aside, even if lower, since these values are for the unfaulted film. PET-MAD then tried 96 bands between near minima, and 48 pushes of the atom. A top is the highest saddle that DFT converged on the lowest route that was found between two states, and was followed down on both sides. A route may begin at any site on the face whose depth is less than −0.8 Å, since moves along the face are taken to be easier. A lower state or route may exist, and a hop this near the face needn't have the bulk's barrier. Last, as a test, each buried state with a film atom over 0.6 Å off its clean site was shaken at random, by about 0.08 Å an atom, and relaxed again. One such shake can miss an unstable state.", "known_errors": ["Our check against measurements, mostly quoted ones, had only lone atoms in pure metals, with no halogen and only two on a lattice site. It added the interstitials' zero-point energies. For the deepest H's energy against the enthalpy of solution in the bulk, in 14 cases (H), rev-vdW-DF2 was off by a mean 0.11 eV (24% of their mean size), and by 21% in the changes between them, which met our mark. The first figure is 42% in RPBE, 52% in BEEF-vdW and 23% in r²SCAN+rVV10. For the face's state against the deepest, beside the enthalpy of segregation, in 15 cases (C, S, Si and H), rev-vdW-DF2 was off by a mean 0.29 eV (23% of their mean size), and by 56% in the changes between them, which missed our mark. The first figure is 25% in RPBE, 25% in BEEF-vdW and 30% in r²SCAN+rVV10. Those on a lattice site were off by 0.70 eV (50%) and 0.75 eV (79%), against measurements that we had marked beforehand as weak.", "For the barriers against measured ones, most of which are of diffusion in the bulk and were set beside the inner hop's, in 15 cases (C, H, N and O), rev-vdW-DF2 was off by a mean 0.24 eV (18% of their mean size), and by 34% in the changes between them, which missed our mark. The first figure is 17% in RPBE, 19% in BEEF-vdW and 19% in r²SCAN+rVV10.", "In random samples, the differences between a case's states and tops moved by a mean 0.01 eV (1% of their mean size) and at most 0.10 eV, in 174 cases, with two more k-points each way in rev-vdW-DF2. Lone atoms' formation energies then moved by a mean 0.01 eV (1% of their mean size) and at most 0.14 eV, in 171 cases. The Bader charges' grid wasn't tested.", "Our DFT code, a second code with its own datasets, differed on the energies between states and tops by a mean 0.02 eV (1% of their mean size) and at most 0.14 eV, in 122 cases, and in r²SCAN+rVV10 by a mean 0.02 eV (1% of their mean size) and at most 0.15 eV, in 122 cases. It didn't repeat the formation energies.", "On lattice sites, a larger slab moved those differences in rev-vdW-DF2 by a mean 0.11 eV (13% of their mean size) and at most 0.53 eV, in 18 cases, and the formation energies by a mean 0.09 eV (5% of their mean size) and at most 0.59 eV, in 20 cases.", "Between the atoms, a larger slab moved those differences in rev-vdW-DF2 by a mean 0.08 eV (4% of their mean size) and at most 0.37 eV, in 9 cases, and the formation energies by a mean 0.05 eV (4% of their mean size) and at most 0.20 eV, in 9 cases.", "With three times the starts, on the same potential, 1 of 119 states and 1 of 15 tops were new or over 0.05 eV lower."], "states": {"on the face": {"formation_energy_eV": {"from": "BH3 less 3/2 H2, in the gas", "rev-vdW-DF2": -2.49, "RPBE": -2.24, "BEEF-vdW": -2.3, "r²SCAN+rVV10": -2.45, "range": "0.25 eV, 11% of their mean size", "signs": "agree"}, "in_rev-vdW-DF2": {"depth_Å": -1.33, "height_over_the_clean_face's_outermost_atoms_Å": 0.73, "nearest_neighbours_Å": {"W": [2.25, 2.25, 2.25, 2.25, 2.32]}, "bader_charge_e": -0.9, "largest_move_of_a_film_atom_Å": 0.37, "strain_energy_of_the_film_without_its_guests_on_the_structures_mesh_eV": 0.62, "wavenumbers_cm-1": "526 527 547", "it_and_its_neighbours_Å": "B 0.00 0.00 0.73; W -2.13 0.00 0.01; W 2.13 0.00 0.01; W 0.00 -2.13 0.01; W 0.00 2.13 0.01; W 0.00 0.00 -1.59"}}, "shallow": {"formation_energy_eV": {"from": "BH3 less 3/2 H2, in the gas", "rev-vdW-DF2": -0.76, "RPBE": -0.53, "BEEF-vdW": -0.62, "r²SCAN+rVV10": -0.71, "range": "0.23 eV, 35% of their mean size", "signs": "agree"}, "energy_over_that_on_the_face_eV": {"rev-vdW-DF2": 1.72, "RPBE": 1.72, "BEEF-vdW": 1.69, "r²SCAN+rVV10": 1.74, "range": "0.05 eV, 3% of their mean size", "signs": "agree"}, "in_rev-vdW-DF2": {"depth_Å": 0.26, "height_over_the_clean_face's_outermost_atoms_Å": -0.75, "nearest_neighbours_Å": {"W": [2.18, 2.29, 2.29, 2.29, 2.35, 2.43]}, "bader_charge_e": -0.92, "largest_move_of_a_film_atom_Å": 1.49, "strain_energy_of_the_film_without_its_guests_on_the_structures_mesh_eV": 2.06, "wavenumbers_cm-1": "392 538 646", "it_and_its_neighbours_Å": "B 0.00 0.00 -0.75; W 1.58 0.00 0.75; W -2.19 0.00 -1.41; W 0.07 2.21 -1.35; W 0.07 -2.21 -1.35; W 0.04 0.00 -3.10; W 2.29 0.00 -1.56"}}, "deep": {"formation_energy_eV": {"from": "BH3 less 3/2 H2, in the gas", "rev-vdW-DF2": 0.74, "RPBE": 0.92, "BEEF-vdW": 0.9, "r²SCAN+rVV10": 0.91, "range": "0.18 eV, 21% of their mean size", "signs": "agree"}, "energy_over_that_on_the_face_eV": {"rev-vdW-DF2": 3.22, "RPBE": 3.16, "BEEF-vdW": 3.2, "r²SCAN+rVV10": 3.36, "range": "0.20 eV, 6% of their mean size", "signs": "agree"}, "in_rev-vdW-DF2": {"depth_Å": 4.18, "height_over_the_clean_face's_outermost_atoms_Å": -4.52, "nearest_neighbours_Å": {"W": [1.99, 2.0, 2.22, 2.22, 2.22, 2.22]}, "bader_charge_e": -1.08, "largest_move_of_a_film_atom_Å": 0.55, "strain_energy_of_the_film_without_its_guests_on_the_structures_mesh_eV": 2.16, "wavenumbers_cm-1": "614 618 1007", "it_and_its_neighbours_Å": "B 0.00 0.00 -4.52; W 0.04 0.00 -2.53; W 0.00 0.00 -6.51; W -2.21 0.00 -4.59; W 2.22 0.00 -4.58; W 0.00 2.22 -4.58; W 0.00 -2.22 -4.58"}}}, "barriers": {"rates": "By transition-state theory for one atom, at kT/h over the highest in free energy of the top and the two states, with no tunnelling or count of equivalent paths. Only that atom vibrates, harmonically and as in rev-vdW-DF2, with modes under 50 cm⁻¹ raised to that. At a top it has the two modes across its own motion.", "°C": [200, 300, 400], "from the face to the shallow state": {"route": "PET-MAD's route has 2 saddles, of which DFT tried the highest 2.", "inward": {"barrier_eV": {"rev-vdW-DF2": 2.45, "RPBE": 2.44, "BEEF-vdW": 2.47, "r²SCAN+rVV10": 2.57, "range": "0.13 eV, 5% of their mean size"}, "rev-vdW-DF2_zero_point_change_to_the_top_eV": -0.04, "rev-vdW-DF2_prefactor_at_300_°C_per_s": "1.1e+13", "log10_rate_constant_per_s": {"rev-vdW-DF2": [-12.6, -8.1, -4.9], "RPBE": [-12.5, -8.0, -4.8], "BEEF-vdW": [-12.8, -8.2, -5.0], "r²SCAN+rVV10": [-14.0, -9.2, -5.8], "range": [1.5, 1.2, 1.0]}}, "outward": {"barrier_eV": {"rev-vdW-DF2": 0.72, "RPBE": 0.72, "BEEF-vdW": 0.78, "r²SCAN+rVV10": 0.83, "range": "0.11 eV, 14% of their mean size"}, "rev-vdW-DF2_zero_point_change_to_the_top_eV": -0.04, "rev-vdW-DF2_prefactor_at_300_°C_per_s": "1.1e+13", "log10_rate_constant_per_s": {"rev-vdW-DF2": [5.7, 7.0, 8.0], "RPBE": [5.7, 7.1, 8.0], "BEEF-vdW": [5.1, 6.5, 7.5], "r²SCAN+rVV10": [4.5, 6.1, 7.1], "range": [1.2, 1.0, 0.9]}}, "top_in_rev-vdW-DF2": {"depth_Å": -0.81, "height_over_the_clean_face's_outermost_atoms_Å": 0.31, "nearest_neighbours_Å": {"W": [2.18, 2.2, 2.34, 2.35]}, "bader_charge_e": -0.72, "largest_move_of_a_film_atom_Å": 1.24, "strain_energy_of_the_film_without_its_guests_on_the_structures_mesh_eV": 1.79, "wavenumbers_cm-1": "306 601", "it_and_its_neighbours_Å": "B 0.00 0.00 0.31; W -0.02 -2.17 0.59; W -0.02 1.22 -1.53; W 2.08 1.02 -0.01; W -2.10 1.02 -0.01"}, "minima_on_its_two_sides_in_rev-vdW-DF2": {"outer": {"is": "on the face", "depth_Å": -1.31, "eV_against_the_top_on_the_structures_mesh": -2.48}, "inner": {"is": "with one of the film's atoms moved by over 1.5 Å", "depth_Å": 0.23, "eV_against_the_top_on_the_structures_mesh": -0.63}}}, "from the shallow state to the deep state": {"route": "PET-MAD's route has 5 saddles, of which DFT tried the highest 3. DFT tried the tops of 2 routes.", "inward": {"barrier_eV": {"rev-vdW-DF2": 3.29, "RPBE": 3.24, "BEEF-vdW": 3.33, "r²SCAN+rVV10": 3.59, "range": "0.35 eV, 10% of their mean size"}, "rev-vdW-DF2_zero_point_change_to_the_top_eV": 0.0, "rev-vdW-DF2_prefactor_at_300_°C_per_s": "6.0e+12", "log10_rate_constant_per_s": {"rev-vdW-DF2": [-22.3, -16.2, -11.9], "RPBE": [-21.8, -15.7, -11.5], "BEEF-vdW": [-22.7, -16.5, -12.2], "r²SCAN+rVV10": [-25.4, -18.8, -14.1], "range": [3.6, 3.1, 2.6]}}, "outward": {"barrier_eV": {"rev-vdW-DF2": 1.79, "RPBE": 1.8, "BEEF-vdW": 1.82, "r²SCAN+rVV10": 1.97, "range": "0.18 eV, 10% of their mean size"}, "rev-vdW-DF2_zero_point_change_to_the_top_eV": -0.04, "rev-vdW-DF2_prefactor_at_300_°C_per_s": "9.2e+12", "log10_rate_constant_per_s": {"rev-vdW-DF2": [-5.8, -2.5, -0.1], "RPBE": [-5.8, -2.5, -0.1], "BEEF-vdW": [-6.1, -2.7, -0.3], "r²SCAN+rVV10": [-7.6, -4.0, -1.4], "range": [1.8, 1.5, 1.3]}}, "top_in_rev-vdW-DF2": {"depth_Å": 3.31, "height_over_the_clean_face's_outermost_atoms_Å": -3.84, "nearest_neighbours_Å": {"W": [2.04, 2.04, 2.04, 2.04]}, "bader_charge_e": -0.8, "largest_move_of_a_film_atom_Å": 0.42, "strain_energy_of_the_film_without_its_guests_on_the_structures_mesh_eV": 2.63, "wavenumbers_cm-1": "772 801", "it_and_its_neighbours_Å": "B 0.00 0.00 -3.84; W 1.32 -1.31 -4.67; W -1.32 1.31 -4.67; W 1.30 1.34 -3.01; W -1.30 -1.34 -3.01"}, "minima_on_its_two_sides_in_rev-vdW-DF2": {"outer": {"is": "deep", "depth_Å": 2.59, "eV_against_the_top_on_the_structures_mesh": -1.45}, "inner": {"is": "deep", "depth_Å": 4.13, "eV_against_the_top_on_the_structures_mesh": -1.39}}}}, "doubts": ["Some of these results are doubtful; see the notes after them."], "notes_on_the_results": {"doubts": ["The shallow state has one of the film's atoms 1.5 Å off its site, so its energy includes that rearrangement.", "The top before the deep state may be too high, as another route couldn't be settled in DFT. The search hadn't ended after 120 DFT calculations."]}, "run_times": ["rev-vdW-DF2 single points on a crystal at several volumes in VASP (1 atoms): 403 s on 16 vCPUs (AMD EPYC).", "RPBE single points on a crystal at several volumes in VASP (1 atoms): 21 s on 16 vCPUs (AMD EPYC).", "BEEF-vdW single points on a crystal at several volumes in VASP (1 atoms): 228 s on 16 vCPUs (Intel Xeon).", "r²SCAN+rVV10 single points on a crystal at several volumes in VASP (1 atoms): 94 s on 16 vCPUs (AMD EPYC).", "a search with the learned potential PET-MAD, 6 runs (56 to 57 atoms): 26 to 2,834 s each on 16 vCPUs (AMD EPYC, Intel Xeon).", "rev-vdW-DF2 relaxation of a slab in VASP, with the learned potential PET-MAD choosing the steps, 13 runs (56 to 57 atoms): 672 to 2,707 s each on 16 vCPUs (AMD EPYC, Intel Xeon).", "rev-vdW-DF2 single point on a slab in VASP, with Bader's charges by critic2, 6 runs (56 to 57 atoms): 825 to 1,334 s each on 16 vCPUs (AMD EPYC, Intel Xeon).", "RPBE, BEEF-vdW and r²SCAN+rVV10 single points on a slab in VASP, 6 runs (56 to 57 atoms): 3,481 to 7,273 s each on 16 vCPUs (AMD EPYC, Intel Xeon).", "rev-vdW-DF2 test for spin in VASP (56 atoms): 2,403 s on 16 vCPUs (AMD EPYC).", "rev-vdW-DF2 test for spin, force constants of a guest, and single point without it in VASP, 5 runs (57 atoms): 3,818 to 20,081 s each on 16 vCPUs (AMD EPYC, Intel Xeon).", "rev-vdW-DF2 search for a saddle in VASP, with the learned potential PET-MAD choosing the steps, 6 runs (57 atoms): 2,098 to 6,209 s each on 16 vCPUs (AMD EPYC, Intel Xeon).", "rev-vdW-DF2 relaxations from a saddle's two sides in VASP, with the learned potential PET-MAD choosing the steps, 3 runs (57 atoms): 4,780 to 5,353 s each on 16 vCPUs (AMD EPYC, Intel Xeon).", "rev-vdW-DF2 band between two minima in VASP, with the learned potential PET-MAD choosing the steps (57 atoms): 28,989 s on 32 vCPUs (AMD EPYC).", "rev-vdW-DF2 relaxation of a molecule, and its single points in four functionals, in VASP, 2 runs (2 to 4 atoms): 132 to 462 s each on 16 vCPUs (AMD EPYC)."]}